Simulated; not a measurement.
{"case": "In in place of Ge or Si at the interface of C49-TiSi₂(010) on Si₀.₅Ge₀.₅(001)", "method": "The results below are calculated by density functional theory, and not measured. Each follows the name of its functional. The learned potential PET-MAD relaxed 332 starting structures. From its lowest, undistorted sites and displacements of the best, r²SCAN in our DFT code (PAW, 500 eV, Gaussian smearing of 0.1 eV) relaxed 33 to 0.02 eV/Å on a shifted 3×3 k-mesh, and gave the listed sites' values on 5×5. The slab has a dipole correction. Its two ends are held, at the distance that PET-MAD's relaxation or else the clean cell gave, unless r²SCAN's stress across it was over 0.3 GPa and so reset that. HSE06, also in our DFT code, ran on the whole cell at r²SCAN's structures. Its value is its difference from r²SCAN on 3×3, added to r²SCAN's. Taking that on 2×2 instead moves the energies and shifts that are given by up to 0.03 eV. For 5 of HSE06's sites our DFT code warned that a state with a gap or unpaired electrons might lie lower, which wasn't pursued. Band edges are the bulk crystal's in the same functional, placed in the cell by the potential at its atoms. For the lower density, only each region's lowest site, and any undistorted rival of a distorted one, were relaxed again by r²SCAN in a wider cell, with spin where they had it and values on 3×3. The meshes leave a change of under about 0.03 eV between the densities unresolved. A site has spin only where a moment is given. Nothing has spin–orbit coupling.", "check_against_measurements": "This method failed its check against measurements: r²SCAN missed 14 segregation and partition energies at silicides and germanides by 0.46 eV (root mean square), against 0.28 eV for guessing zero, though nearly all of those rest on one study each and about half weren't at equilibrium. Its shifts at the lowest site missed 22 measured changes in the effective barrier, mostly at unknown densities of dopant, by 0.26 eV, against 0.29 eV for guessing no change, and had the right sign for only 11 of the 15 that were 0.1 eV or more. No measurement tested the segregation energy from the semiconductor's interior, which site is lowest, the barriers themselves, or any value in HSE06 or at the lower density.", "numerical_checks": "In 24 cases at contacts, r²SCAN single points in VASP came within 0.08 eV of our DFT code's for one segregation energy each and any shift, and a finer k-mesh moved those by up to 0.04 eV. A longer search found no lower site for that energy but for a form of Se in Si that only a dense sheet can take. A slab thinner by a fifth moved four dopants' energies at one contact by up to 0.07 eV from the semiconductor's interior and 0.13 eV from the metal's.", "limits": "This is one ordered interface at 0 K, with one dopant atom in each cell. It has no steps, dislocations, vacancies, clusters or second phases, which can dominate a real sample, and nothing tests whether so much of the dopant would dissolve.", "interface": "Calculated figures here are r²SCAN's, unless another method is named. C49-TiSi₂ (space group Cmcm, with a = 3.53, b = 13.52 and c = 3.57 Å before straining) is laid with its (010) face on Si₀.₅Ge₀.₅(001), and its [1 0 1] direction along the semiconductor's [2 1 0]. The semiconductor has r²SCAN's own lattice, and the contact is strained to fit it, by −1.0% both along that direction and across it, with a shear strain of 0.5%. That leaves it under a mean compression of 2.8 GPa, which a relaxed film lacks. That stress raises a dopant's energy inside the contact by about 0.09 eV for each 5 Å³ that it adds, and does the opposite for one that shrinks the crystal. This orientation was picked because it fits a small cell, and needn't be the one in which a real film grows. The SiGe is an ordered stand-in for the random alloy, in which every atom has two Si and two Ge neighbours. The Si₀.₅Ge₀.₅ ends in a plane of 2 Si and 2 Ge, with 1 bond between those atoms. The next plane has 5 Si, and the one over it 5 Ti. The bonds from the semiconductor to the contact, up to 1.2 times the sum of the covalent radii, are 3 Ge–Si of 2.45 to 2.68 Å, 2 Si–Si of 2.37 to 2.39 Å, 2 Si–Ti of 2.64 to 2.83 Å and 2 Ge–Ti of 2.68 to 2.81 Å. The slab has 29 Å of the semiconductor under 17 Å of the contact. The contact's far face is held on the strained crystal's sites, and is bare. Hydrogen closes every bond of the semiconductor's far face. The learned potential PET-MAD searched over where each crystal ends and how the two lie, with single atoms of Ti and Si added or removed, and r²SCAN relaxed 10 of its lowest structures. The lowest of those was taken. Short anneals with that potential then found no lower arrangement of the same atoms, and in r²SCAN another is only 0.16 eV higher. The search may have missed a lower structure, and kept only abrupt ones, so any mixing or further reaction of the two crystals is left out. The structure wasn't compared with a measured one.", "definitions": "The segregation energy is that of the cell with In on the lowest site found at the interface, less that with it on the lowest found in one side's interior, both in place of Ge or Si. It is negative where the dopant prefers the interface, which reaches from about 4.0 Å under the boundary to 4.6 Å over it. The boundary is the height at which Si₀.₅Ge₀.₅, below, meets C49-TiSi₂. The energies in sites count from that lowest site at the interface. Every cell is neutral and has one dopant, so in an interior too the dopants form a sheet. Its carriers can pass to the other side, 1 to 2 nm away, so that reference isn't a bulk crystal's at a set Fermi level. The shift is the doped cell's barrier for electrons less the clean cell's, from the electrostatic potential at the deep atoms of each side, so that it includes any band bending in the first 1 to 2 nm. The barrier for holes changes by as much the other way. A barrier lies between the Fermi level and a band edge of bulk Si₀.₅Ge₀.₅, and is negative where the Fermi level is in that band. In was also tried in place of Ti or as an interstitial, with DFT only where the potential put that near the lowest. Sites that replace different atoms are compared at the chemical potentials that the crystals Si, Ge and TiSi₂ set.", "warnings": ["Some of these results are doubtful; see the notes after them."], "dopant_density_in_1e14_per_cm2": 1.62, "segregation_energy_eV": {"from the interior of Si₀.₅Ge₀.₅": {"r2SCAN": -0.96, "HSE06": -1.09}, "from the interior of C49-TiSi₂": {"r2SCAN": -1.34, "HSE06": -1.38}}, "electron_barrier_shift_eV": {"r2SCAN": 0.19, "HSE06": 0.27}, "lowest_site_at_the_interface": {"relaxed_in": "r2SCAN", "place": "the first atomic layer of Si₀.₅Ge₀.₅", "sort": "in place of Ge", "height_over_the_boundary_A": -1.0, "neighbours": "1 Ge at 2.57 Å, 4 Si at 2.58 to 3.05 Å and 2 Ti at 2.93 to 3.49 Å", "replaces_atom": 96}, "partition_energy_eV": {"inside C49-TiSi₂ less inside Si₀.₅Ge₀.₅": {"r2SCAN": 0.38, "HSE06": 0.3}}, "barriers_eV": {"r2SCAN": {"clean": {"for electrons": 0.39, "for holes": 0.2}, "doped": {"for electrons": 0.58, "for holes": 0.01}}, "HSE06": {"clean": {"for electrons": 0.53, "for holes": 0.4}, "doped": {"for electrons": 0.8, "for holes": 0.13}}}, "at_a_lower_density_in_r2SCAN": {"dopant_density_in_1e14_per_cm2": 0.81, "segregation_energy_eV": {"from the interior of Si₀.₅Ge₀.₅": -0.96, "from the interior of C49-TiSi₂": -1.34}, "electron_barrier_shift_eV": 0.12, "neighbours_at_the_interface": "1 Ge at 2.58 Å, 3 Si at 2.58 to 2.74 Å and 1 Ti at 2.93 Å"}, "sites": [{"relaxed_in": "r2SCAN", "place": "the interior of Si₀.₅Ge₀.₅", "sort": "in place of Si", "height_over_the_boundary_A": -16.2, "neighbours": "2 Si at 2.53 to 2.54 Å and 2 Ge at 2.56 to 2.57 Å", "replaces_atom": 44, "counts_as_the_interface": false, "energy_eV": {"r2SCAN": 0.96, "HSE06": 1.09}, "raises_the_upper_ends_levels_against_the_lowers_by_eV": {"r2SCAN": -0.21}}, {"relaxed_in": "r2SCAN", "place": "the interior of Si₀.₅Ge₀.₅", "sort": "in place of Ge", "height_over_the_boundary_A": -14.8, "neighbours": "2 Si at 2.52 Å and 2 Ge at 2.56 to 2.57 Å", "replaces_atom": 49, "counts_as_the_interface": false, "energy_eV": {"r2SCAN": 1.03}, "raises_the_upper_ends_levels_against_the_lowers_by_eV": {"r2SCAN": -0.25}}, {"relaxed_in": "r2SCAN", "place": "the sixth atomic layer of Si₀.₅Ge₀.₅", "sort": "in place of Si", "height_over_the_boundary_A": -7.8, "neighbours": "2 Si at 2.52 to 2.54 Å and 2 Ge at 2.56 Å", "replaces_atom": 85, "counts_as_the_interface": false, "energy_eV": {"r2SCAN": 0.91}, "raises_the_upper_ends_levels_against_the_lowers_by_eV": {"r2SCAN": -0.2}}, {"relaxed_in": "r2SCAN", "place": "the third atomic layer of Si₀.₅Ge₀.₅", "sort": "in place of Si", "height_over_the_boundary_A": -3.6, "neighbours": "2 Si at 2.53 Å and 2 Ge at 2.58 Å", "replaces_atom": 91, "counts_as_the_interface": true, "energy_eV": {"r2SCAN": 0.56, "HSE06": 0.6}, "electron_barrier_shift_eV": {"r2SCAN": 0.23, "HSE06": 0.41}}, {"relaxed_in": "r2SCAN", "place": "the first atomic layer of Si₀.₅Ge₀.₅", "sort": "in place of Si", "height_over_the_boundary_A": -1.0, "neighbours": "2 Ge at 2.57 to 2.78 Å, 3 Si at 2.58 to 3.10 Å and 2 Ti at 2.95 to 3.52 Å", "replaces_atom": 95, "counts_as_the_interface": true, "energy_eV": {"r2SCAN": 0.0, "HSE06": 0.02}, "electron_barrier_shift_eV": {"r2SCAN": 0.18, "HSE06": 0.27}}, {"relaxed_in": "r2SCAN", "place": "the first atomic layer of Si₀.₅Ge₀.₅", "sort": "in place of Ge", "height_over_the_boundary_A": -1.0, "neighbours": "1 Ge at 2.57 Å, 4 Si at 2.58 to 3.05 Å and 2 Ti at 2.93 to 3.49 Å", "replaces_atom": 96, "counts_as_the_interface": true, "energy_eV": {"r2SCAN": 0.0, "HSE06": 0.0}, "electron_barrier_shift_eV": {"r2SCAN": 0.19, "HSE06": 0.27}}, {"relaxed_in": "r2SCAN", "place": "the first atomic layer of C49-TiSi₂", "sort": "in place of Si", "height_over_the_boundary_A": 0.4, "neighbours": "1 Ge at 2.68 Å, 4 Ti at 2.70 to 3.11 Å and 1 Si at 3.01 Å", "replaces_atom": 112, "moved_off_that_site_A": 0.7, "counts_as_the_interface": true, "energy_eV": {"r2SCAN": 0.07}, "electron_barrier_shift_eV": {"r2SCAN": -0.14}}, {"relaxed_in": "r2SCAN", "place": "the first atomic layer of C49-TiSi₂", "sort": "in place of Si", "height_over_the_boundary_A": 0.4, "neighbours": "1 Si at 2.68 Å, 4 Ti at 2.73 to 3.09 Å and 1 Ge at 2.97 Å", "replaces_atom": 106, "moved_off_that_site_A": 0.6, "counts_as_the_interface": true, "energy_eV": {"r2SCAN": 0.01}, "electron_barrier_shift_eV": {"r2SCAN": -0.14}}, {"relaxed_in": "r2SCAN", "place": "the interior of C49-TiSi₂", "sort": "in place of Si", "height_over_the_boundary_A": 10.4, "neighbours": "4 Si at 2.58 Å and 4 Ti at 2.75 to 2.76 Å", "replaces_atom": 148, "counts_as_the_interface": false, "energy_eV": {"r2SCAN": 1.34, "HSE06": 1.38}}], "change_in_an_electrons_potential_energy": {"about": "In r²SCAN, with the dopant on that lowest site: the median over the other atoms in slices of 4 Å, against the deep atoms of Si₀.₅Ge₀.₅.", "height_over_the_boundary_A": [-29, -26, -22, -18, -13, -10, -6, -2, 2, 7, 10, 14, 17], "eV": [0.0, 0.0, 0.0, 0.0, 0.0, 0.0, 0.0, 0.0, -0.17, -0.19, -0.19, -0.19, -0.19]}, "structures": {"about": "Cartesian positions in Å, both relaxed in r²SCAN. The doped one has the lowest site at the interface, and began from PET-MAD's relaxed structure. Atoms count from 1.", "cell": [[5.5488, 5.5488, 0.0], [-5.5488, 5.5488, 0.0], [0.0, 0.0, 61.5649]], "boundary_z": 37.86, "held_atoms": [1, 2, 3, 5, 17, 18, 19, 21, 33, 34, 35, 36, 37, 38, 39, 40, 141, 143, 144, 149, 151, 152, 157, 159, 160, 165, 167, 168, 173, 175, 176], "clean": ["Si -1.582 3.877 7.877", "Ge 1.146 6.705 7.832", "Si -0.002 8.294 9.186", "Si -1.340 6.912 10.558", "Ge -2.709 5.556 9.133", "Ge -4.159 4.162 10.533", "Si -0.030 11.051 11.935", "Si -1.361 9.669 13.323", "Ge -2.748 8.291 11.929", "Ge 1.350 1.354 13.316", "Si -0.029 2.739 14.712", "Si 4.187 6.904 16.099", "Ge 2.804 5.519 14.704", "Ge 1.355 4.133 16.095", "Si -0.030 5.520 17.485", "Ge -2.745 2.747 17.486", "Si -1.583 9.426 7.876", "Ge 1.146 1.156 7.832", "Si -0.001 2.745 9.186", "Si -1.340 1.363 10.557", "Ge 2.839 5.557 9.132", "Ge 1.390 4.162 10.533", "Si -0.029 5.502 11.935", "Si -1.361 4.120 13.323", "Ge 2.800 8.291 11.928", "Ge 1.351 6.903 13.316", "Si -0.029 8.288 14.711", "Si -1.362 6.904 16.097", "Ge -2.745 5.518 14.704", "Ge 1.355 9.681 16.096", "Si -0.030 11.068 17.487", "Ge -2.745 8.295 17.484", "H -2.648 2.873 7.648", "H -1.130 4.266 6.517", "H 0.110 5.599 7.601", "H 1.552 7.171 6.435", "H -2.649 8.422 7.647", "H -1.129 9.815 6.517", "H -5.438 5.599 7.603", "H 1.552 1.621 6.434", "Si -1.361 4.136 18.875", "Ge 1.353 6.910 18.874", "Si -0.031 8.298 20.265", "Si -1.362 6.913 21.655", "Ge -2.745 5.525 20.263", "Ge 1.354 9.689 21.651", "Si 5.518 5.531 23.037", "Si -1.360 9.697 24.429", "Ge -2.746 8.302 23.046", "Ge 1.349 1.367 24.432", "Si -0.033 2.757 25.822", "Si -1.364 1.373 27.217", "Ge 2.805 5.535 25.821", "Ge 1.354 4.148 27.205", "Si -0.034 5.550 28.578", "Ge -2.742 2.758 28.618", "Si -1.362 9.683 18.875", "Ge 1.354 1.362 18.874", "Si -0.029 2.751 20.263", "Si -1.362 1.365 21.648", "Ge 2.802 5.523 20.263", "Ge 1.354 4.139 21.656", "Si -0.031 5.529 23.046", "Si -1.365 4.140 24.431", "Ge -2.745 2.753 23.038", "Ge 1.356 6.920 24.431", "Si -0.026 8.314 25.817", "Si -1.363 6.923 27.187", "Ge -2.753 5.525 25.819", "Ge 1.352 9.695 27.227", "Si 5.511 5.539 28.615", "Ge -2.743 8.301 28.581", "Si -1.349 4.174 29.978", "Ge 1.338 6.918 29.994", "Si -0.038 8.316 31.386", "Si -1.367 6.929 32.778", "Ge -2.742 5.541 31.379", "Ge 1.355 9.706 32.771", "Si -0.046 0.081 34.066", "Si 4.239 4.278 35.501", "Ge -2.695 8.297 34.242", "Ge 1.319 1.363 35.595", "Si 0.000 2.793 37.016", "Ge 2.780 5.544 36.977", "Si -1.378 9.682 29.986", "Ge 1.362 1.386 29.989", "Si -0.005 2.806 31.364", "Si -1.366 1.388 32.647", "Ge 2.767 5.500 31.374", "Ge 1.348 4.147 32.866", "Si -0.097 5.554 34.225", "Si -1.397 4.051 35.541", "Ge 2.817 8.243 34.088", "Ge 1.342 6.957 35.579", "Si 0.414 8.819 36.805", "Ge -3.251 5.007 36.818", "Ti 1.372 9.676 39.329", "Ti -0.823 8.578 43.480", "Si 1.387 9.680 44.101", "Si -0.865 8.562 38.808", "Si 0.834 8.005 41.447", "Si -0.272 10.240 41.442", "Ti -3.046 7.458 39.523", "Ti 0.282 0.792 43.486", "Si -3.049 7.454 44.080", "Si 0.173 0.846 38.847", "Si -3.610 5.803 41.442", "Si 0.833 2.465 41.477", "Ti -0.785 3.019 39.524", "Ti 2.491 7.469 43.488", "Si -0.835 3.016 44.086", "Si 2.590 7.430 38.870", "Si 4.160 6.902 41.475", "Si -2.504 3.566 41.447", "Ti 3.556 5.240 39.526", "Ti 1.388 4.129 43.513", "Si 3.609 5.245 44.085", "Si 1.386 4.123 38.400", "Si 3.037 3.569 41.476", "Si 1.943 5.793 41.482", "Ti 0.274 6.353 39.535", "Ti -1.952 5.231 43.478", "Si 0.273 6.354 44.080", "Si -1.919 5.229 38.910", "Si -0.261 4.691 41.480", "Si -1.388 6.906 41.473", "Ti -3.608 5.793 46.298", "Si -0.280 10.235 45.687", "Ti 3.052 3.575 46.294", "Si 0.834 2.462 45.677", "Ti -0.277 4.685 46.294", "Si -2.495 3.575 45.687", "Ti 4.161 6.905 46.295", "Si 1.940 5.799 45.677", "Ti 0.832 8.016 46.297", "Si -1.388 6.904 45.679", "Ti -0.278 10.235 50.282", "Si -3.607 5.796 50.946", "Si 1.387 9.679 48.298", "Si 0.278 0.801 48.299", "Ti -3.052 7.461 53.073", "Si 0.277 0.802 52.583", "Si -3.607 5.796 55.065", "Si 0.832 2.467 55.065", "Ti 0.832 2.466 50.280", "Si 3.051 3.576 50.946", "Si -3.052 7.460 48.296", "Si 1.387 4.131 48.296", "Ti 3.606 5.241 53.073", "Si 1.387 4.131 52.585", "Si 3.051 3.577 55.065", "Si 1.942 5.796 55.065", "Ti -2.498 3.576 50.282", "Si -0.278 4.686 50.946", "Si -0.832 3.021 48.296", "Si -1.941 5.240 48.298", "Ti 0.277 6.351 53.073", "Si -1.943 5.241 52.583", "Si -0.278 4.686 55.065", "Si -1.388 6.906 55.065", "Ti 1.942 5.795 50.280", "Si 4.161 6.905 50.946", "Si 3.606 5.241 48.296", "Si 2.496 7.460 48.298", "Ti -0.833 3.022 53.073", "Si 2.496 7.461 52.583", "Si 4.161 6.906 55.065", "Si -2.498 3.576 55.065", "Ti -1.388 6.905 50.281", "Si 0.832 8.015 50.946", "Si 0.277 6.350 48.295", "Si -0.834 8.570 48.298", "Ti 1.387 9.680 53.073", "Si -0.833 8.570 52.583", "Si 0.832 8.016 55.065", "Si -0.278 10.235 55.065"], "doped": ["Si -1.582 3.877 7.771", "Ge 1.146 6.705 7.726", "Si -0.002 8.294 9.081", "Si -1.345 6.919 10.453", "Ge -2.709 5.556 9.027", "Ge -4.164 4.171 10.427", "Si -0.030 11.068 11.830", "Si -1.365 9.693 13.219", "Ge -2.749 8.307 11.824", "Ge 1.346 1.378 13.212", "Si -0.030 2.770 14.609", "Si 4.183 6.941 15.997", "Ge 2.804 5.549 14.601", "Ge 1.351 4.170 15.993", "Si -0.031 5.564 17.384", "Ge -2.747 2.791 17.384", "Si -1.583 9.426 7.771", "Ge 1.146 1.156 7.727", "Si -0.001 2.745 9.080", "Si -1.345 1.371 10.452", "Ge 2.839 5.557 9.027", "Ge 1.384 4.171 10.427", "Si -0.030 5.519 11.831", "Si -1.365 4.144 13.219", "Ge 2.800 8.307 11.824", "Ge 1.347 6.927 13.212", "Si -0.030 8.319 14.608", "Si -1.366 6.942 15.995", "Ge -2.745 5.549 14.601", "Ge 1.351 9.719 15.993", "Si -0.031 11.112 17.385", "Ge -2.746 8.340 17.383", "H -2.648 2.873 7.542", "H -1.130 4.266 6.411", "H 0.110 5.599 7.496", "H 1.552 7.171 6.329", "H -2.649 8.422 7.541", "H -1.129 9.815 6.411", "H -5.438 5.599 7.497", "H 1.552 1.621 6.329", "Si -1.366 4.187 18.774", "Ge 1.348 6.962 18.773", "Si -0.032 8.357 20.165", "Si -1.368 6.979 21.555", "Ge -2.747 5.583 20.164", "Ge 1.349 9.754 21.554", "Si 5.514 5.604 22.939", "Si -1.367 9.776 24.331", "Ge -2.749 8.376 22.945", "Ge 1.342 1.450 24.332", "Si -0.035 2.844 25.728", "Si -1.370 1.465 27.120", "Ge 2.801 5.618 25.727", "Ge 1.348 4.239 27.118", "Si -0.043 5.651 28.484", "Ge -2.750 2.864 28.512", "Si -1.366 9.734 18.774", "Ge 1.349 1.413 18.773", "Si -0.031 2.809 20.163", "Si -1.368 1.431 21.549", "Ge 2.800 5.583 20.161", "Ge 1.348 4.205 21.554", "Si -0.032 5.600 22.945", "Si -1.368 4.220 24.333", "Ge -2.747 2.825 22.942", "Ge 1.350 6.997 24.334", "Si -0.030 8.400 25.717", "Si -1.372 7.019 27.091", "Ge -2.754 5.616 25.716", "Ge 1.348 9.791 27.117", "Si 5.515 5.635 28.511", "Ge -2.743 8.399 28.498", "Si -1.362 4.277 29.883", "Ge 1.323 7.039 29.888", "Si -0.040 8.433 31.307", "Si -1.375 7.042 32.692", "Ge -2.749 5.640 31.302", "Ge 1.349 9.817 32.716", "Si -0.069 0.215 33.983", "Si 4.234 4.377 35.412", "Ge -2.715 8.450 34.114", "Ge 1.244 1.604 35.447", "Si -0.059 2.911 36.942", "Ge 2.737 5.565 36.926", "Si -1.372 9.796 29.892", "Ge 1.355 1.479 29.899", "Si -0.014 2.911 31.263", "Si -1.388 1.517 32.564", "Ge 2.771 5.639 31.251", "Ge 1.359 4.278 32.711", "Si -0.059 5.659 34.098", "Si -1.347 4.231 35.475", "Ge 2.836 8.381 34.062", "Ge 1.344 7.039 35.503", "Si 0.285 8.798 36.760", "In -3.329 5.202 36.813", "Ti 1.332 9.616 39.365", "Ti -0.831 8.551 43.483", "Si 1.385 9.653 44.089", "Si -0.907 8.486 38.729", "Si 0.832 7.982 41.444", "Si -0.280 10.198 41.434", "Ti -3.066 7.414 39.505", "Ti 0.278 0.766 43.481", "Si -3.052 7.425 44.077", "Si 0.160 0.804 38.739", "Si -3.614 5.762 41.429", "Si 0.835 2.432 41.463", "Ti -0.771 2.975 39.495", "Ti 2.493 7.439 43.488", "Si -0.836 2.991 44.083", "Si 2.583 7.400 38.837", "Si 4.163 6.866 41.453", "Si -2.499 3.528 41.441", "Ti 3.547 5.198 39.497", "Ti 1.391 4.098 43.509", "Si 3.608 5.220 44.081", "Si 1.393 4.109 38.388", "Si 3.036 3.540 41.463", "Si 1.947 5.766 41.472", "Ti 0.280 6.332 39.548", "Ti -1.953 5.203 43.472", "Si 0.272 6.325 44.074", "Si -1.904 5.170 39.100", "Si -0.253 4.654 41.478", "Si -1.392 6.873 41.469", "Ti -3.608 5.774 46.296", "Si -0.279 10.215 45.680", "Ti 3.051 3.555 46.293", "Si 0.834 2.441 45.675", "Ti -0.277 4.665 46.292", "Si -2.497 3.555 45.680", "Ti 4.161 6.886 46.295", "Si 1.940 5.778 45.672", "Ti 0.831 7.996 46.294", "Si -1.387 6.882 45.674", "Ti -0.278 10.226 50.281", "Si -3.608 5.789 50.945", "Si 1.386 9.665 48.294", "Si 0.277 0.787 48.295", "Ti -3.052 7.461 53.073", "Si 0.277 0.801 52.582", "Si -3.607 5.796 55.065", "Si 0.832 2.467 55.065", "Ti 0.832 2.457 50.279", "Si 3.051 3.569 50.945", "Si -3.052 7.445 48.293", "Si 1.387 4.116 48.293", "Ti 3.606 5.241 53.073", "Si 1.387 4.130 52.582", "Si 3.051 3.577 55.065", "Si 1.942 5.796 55.065", "Ti -2.498 3.567 50.280", "Si -0.278 4.679 50.945", "Si -0.833 3.007 48.294", "Si -1.941 5.226 48.294", "Ti 0.277 6.351 53.073", "Si -1.942 5.240 52.582", "Si -0.278 4.686 55.065", "Si -1.388 6.906 55.065", "Ti 1.941 5.786 50.279", "Si 4.160 6.898 50.944", "Si 3.606 5.226 48.293", "Si 2.496 7.447 48.295", "Ti -0.833 3.022 53.073", "Si 2.497 7.459 52.582", "Si 4.161 6.906 55.065", "Si -2.498 3.576 55.065", "Ti -1.388 6.897 50.280", "Si 0.832 8.008 50.945", "Si 0.277 6.336 48.293", "Si -0.834 8.556 48.294", "Ti 1.387 9.680 53.073", "Si -0.832 8.570 52.581", "Si 0.832 8.016 55.065", "Si -0.278 10.235 55.065"]}, "notes_on_the_results": {"warnings": ["In r²SCAN a site in the first atomic layer of C49-TiSi₂ is only 0.01 eV over the interface's lowest and gives a shift of −0.14 eV, so the shift hangs on which is taken.", "In r²SCAN a site in the first atomic layer of C49-TiSi₂ is only 0.07 eV over the interface's lowest and gives a shift of −0.14 eV, so the shift hangs on which is taken.", "In r²SCAN the Fermi level of the doped cell lies at or past a band edge of Si₀.₅Ge₀.₅. Carriers then limit the shift, which depends on the method's gap and the slab's thickness."]}, "run_times": ["r²SCAN relaxation in our DFT code, 37 runs (176 to 177 atoms): 302 to 990 s each on 16 vCPUs (AMD EPYC, Intel Xeon).", "search of the dopant's sites with the learned potential PET-MAD (176 atoms): 915 s on 16 vCPUs (AMD EPYC).", "r²SCAN single point in our DFT code, 29 runs (2 to 176 atoms): 5 to 606 s each on 16 vCPUs (AMD EPYC).", "HSE06 single point in our DFT code, 6 runs (176 atoms): 263 to 701 s each on 60 vCPUs (AMD EPYC, Intel Xeon).", "HSE06 single point in our DFT code, 2 runs (2 atoms): 6 to 7 s each on 16 vCPUs (AMD EPYC).", "HSE06 single point in our DFT code, 6 runs (176 atoms): 143 to 212 s each on 32 vCPUs (AMD EPYC).", "r²SCAN relaxation in our DFT code, 5 runs (352 atoms): 294 to 589 s each on 32 vCPUs (AMD EPYC).", "r²SCAN single point in our DFT code, 4 runs (352 atoms): 255 to 572 s each on 32 vCPUs (AMD EPYC).", "r²SCAN band edges of a bulk crystal in our DFT code, 2 runs (4 atoms): 8 to 9 s each on 16 vCPUs (AMD EPYC).", "HSE06 band edges of a bulk crystal in our DFT code (4 atoms): 20 s on 16 vCPUs (AMD EPYC)."]}